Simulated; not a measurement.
{"formula": "Tl2MnSnTe4", "space_group": "I-42m", "property": "orbital make-up of the electronic states", "method": {"name": "r²SCAN+rVV10, with Löwdin's projections of the states", "program": "our DFT code", "known_error": "In our tests on 61 crystals, our DFT code and VASP agreed within 0.05 eV on a centre and 1 point on a share nine times in ten, but another choice of orbitals often changes a share by 10 to 60% of itself, and typically moves a centre by 0.1 eV, or by 0.3 for an early metal's d and 0.7 for a metal's p."}, "notes": ["Our DFT code projects the states on free atoms' orbitals, made orthogonal by Löwdin's method, and our own script averages over energy, so counts and shares are approximate.", "A shell's centre is the mean energy of the middle 80% of its filled states, over all its element's atoms, and its marks are the means around their 10% and 90% points. Its count includes its share of the bonds, so a formally empty shell has one too.", "Energies are from the valence-band top, and states are counted down to −12 eV, or −17 for Tl 6s, Tl 6p, Sn 5s, Sn 5p, Te 5s and Te 5p. A shell may have gaps between its marks, so its centre is a mean and needn't be a level. Weight in a distant band can pull a mark far out, and the centre too.", "The shares of the highest filled and the lowest empty state are means over any states that are degenerate with them. Those within 0.3 eV can differ, since a flatter band nearby can outweigh that state.", "The rest of the states lies in shells that aren't named, such as most elements' outer s, or in no orbital, as between the atoms. Most metals' empty p shells aren't projected on, so their neighbours' counts and shares take in part of that weight.", "These states are calculated without spin–orbit coupling, which would split Sn 5p, Te 5p and Tl 6p.", "The remaining notes are on the crystal's structure and ground state.", "Without a U, the gap in r²SCAN+rVV10 of a compound with moments on an open d shell can be several times too narrow.", "With spin–orbit coupling a gap in r²SCAN+rVV10 is usually too narrow, so it needn't be nearer the real one than the gap without.", "r²SCAN+rVV10 can choose the wrong magnetic order, or give one to a crystal that really has none."], "structure": {"cell": {"a": 8.52, "c": 7.067}, "sites": [["Tl", "4c", 0, 0.5, 0], ["Mn", "2a", 0, 0, 0], ["Sn", "2b", 0, 0, 0.5], ["Te", "8i", 0.1774, 0.1774, 0.2491]], "relaxed_in": "r²SCAN+rVV10", "starting_structure": "a measured one from the Crystallography Open Database"}, "values": {"filled_shells": {"Tl 6s": {"electrons_per_atom": 1.9, "centre_eV": -4.91, "lower_mark_eV": -6.6, "upper_mark_eV": -1.4}, "Tl 6p": {"electrons_per_atom": 1.1, "centre_eV": null, "lower_mark_eV": null, "upper_mark_eV": -1.3}, "Mn 3d": {"electrons_per_atom": 5.4, "centre_eV": -3.18, "lower_mark_eV": -3.8, "upper_mark_eV": -1.4}, "Sn 5s": {"electrons_per_atom": 1.4, "centre_eV": -7.99, "lower_mark_eV": -11.9, "upper_mark_eV": -5.2}, "Sn 5p": {"electrons_per_atom": 2.3, "centre_eV": null, "lower_mark_eV": null, "upper_mark_eV": -1.9}, "Te 5s": {"electrons_per_atom": 1.8, "centre_eV": -10.79, "lower_mark_eV": -11.9, "upper_mark_eV": -6.9}, "Te 5p": {"electrons_per_atom": 4.4, "centre_eV": -2.14, "lower_mark_eV": -4.9, "upper_mark_eV": -0.7}}, "shares_within_0.3_eV_of_the_valence_band_top_percent": {"Te 5p": 75, "Tl 6s": 15, "Mn 3d": 7, "Tl 6p": 1, "Sn 5p": 1, "the rest": 2}, "shares_within_0.3_eV_of_the_conduction_band_bottom_percent": {"Te 5p": 37, "Tl 6p": 25, "Sn 5s": 19, "Mn 3d": 5, "Te 5s": 5, "Sn 5p": 2, "the rest": 6}, "shares_of_the_highest_filled_state_percent": {"Te 5p": 67, "Tl 6s": 26, "Mn 3d": 5, "the rest": 2}, "shares_of_the_lowest_empty_state_percent": {"Te 5p": 36, "Sn 5s": 24, "Tl 6p": 17, "Te 5s": 5, "Mn 3d": 5, "Sn 5p": 2, "the rest": 10}}, "ground_state": {"method": "r²SCAN+rVV10", "program": "our DFT code", "energy_above_hull_meV_per_atom": 0, "magnetic_order": "antiferromagnetic"}, "notes_on_the_results": {"notes": ["Part of Tl 6p lies far down, among the s bands, which pull its lower mark down to −11.2 eV, and can pull its centre too, which comes out at −4.17 eV, so neither is given as a value.", "Part of Sn 5p lies far down, among the s bands, which pull its lower mark down to −10.9 eV, and can pull its centre too, which comes out at −4.49 eV, so neither is given as a value."]}, "run_times": {"this_property": ["Our DFT code, r²SCAN+rVV10 single point with density of states (16 atoms, 4×4×4 k-mesh, 392-point k-mesh for the density of states, spin-polarised): 2.3 min on 16 vCPUs (AMD EPYC)."]}}